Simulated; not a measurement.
{"formula": "Ge2SiS4", "space_group": "P2_1/c", "property": "Seebeck coefficient against doping and temperature", "of": {"carriers": "holes"}, "method": {"name": "Boltzmann equation at a constant relaxation time, on HSE06's bands with spin–orbit coupling, as our own script fitted them to its levels and r²SCAN's", "program": "The DFT code and BoltzTraP2 26.3.1", "known_error": "In our only tests with gaps over 1 eV in r²SCAN, on three oxides and TiCoSb, whose gaps reach 2.2 eV, it fell short of all 14 measured coefficients, typically by a third."}, "notes": ["BoltzTraP2 interpolated the bands from 410 k-points that symmetry leaves distinct, and misses further points near the edges by about 2 meV.", "Each mass is that of one parabolic band with as many holes and the same conductivity or Seebeck coefficient.", "The values without an axis are for grains of all orientations side by side. In so low a symmetry the axes are the conductivity's principal ones, which are found anew at each doping and temperature.", "While one sign of carrier conducts, the coefficient depends on how the relaxation time changes with energy, and not on its length. The second set of values has scattering in proportion to the density of states, which in doped crystals missed measurements by more, nearly always falling short, and sometimes had the wrong sign.", "The highest power factor is sought among the dopings of 10¹⁷ to 10²¹ per cm³ that give the coefficient the carriers' own sign, and leave the Fermi level within 0.5 eV of the gap.", "Doping only moves the Fermi level in the static crystal's bands, which is crude at 10²¹ per cm³. Phonon drag and polarons are left out, and whether the crystal can be so doped or so heated isn't calculated.", "The remaining notes are on the crystal's structure and ground state.", "The gap in r²SCAN+rVV10 is typically 20 to 30% too narrow, by our tests."], "structure": {"cell": {"a": 8.015, "b": 8.38, "c": 10.923, "beta": 117.37}, "sites": [["Ge", "4e", 0.0347, 0.1679, 0.2803], ["Ge", "4e", 0.4754, 0.747, 0.9026], ["Si", "4e", 0.1997, 0.7179, 0.5298], ["S", "4e", 0.0659, 0.1902, 0.6043], ["S", "4e", 0.1939, 0.6237, 0.7101], ["S", "4e", 0.2487, 0.5411, 0.4064], ["S", "4e", 0.4319, 0.6296, 0.0857]], "relaxed_in": "r²SCAN+rVV10", "starting_structure": "a guess, made by putting other elements into another crystal's structure, and relaxing or resizing it with learned potentials"}, "values": {"net_doping_per_cm3": [1e+18, 1e+19, 1e+20, 1e+21], "seebeck_coefficient_microvolt_per_K": {"300 K": [634, 436, 238, 70], "600 K": [702, 504, 306, 119], "900 K": [740, 542, 344, 150]}, "seebeck_coefficient_with_scattering_by_density_of_states_microvolt_per_K": {"300 K": [611, 413, 213, 26], "600 K": [664, 466, 267, 76], "900 K": [702, 503, 305, 110]}, "seebeck_coefficient_by_axis_microvolt_per_K": {"best conducting": {"300 K": [628, 429, 231, 67], "600 K": [693, 495, 297, 108], "900 K": [727, 528, 330, 132]}, "second": {"300 K": [650, 451, 252, 65], "600 K": [708, 510, 312, 120], "900 K": [750, 551, 353, 162]}, "third": {"300 K": [648, 450, 252, 91], "600 K": [733, 535, 338, 158], "900 K": [778, 580, 382, 190]}}, "conductivity_over_relaxation_time_1e18_per_ohm_m_s": {"300 K": [0.014, 0.14, 1.4, 12], "600 K": [0.012, 0.12, 1.2, 9.9], "900 K": [0.0095, 0.095, 0.93, 7.9]}, "conductivity_over_relaxation_time_by_axis_1e18_per_ohm_m_s": {"best conducting": {"300 K": [0.03, 0.3, 3.0, 22], "600 K": [0.024, 0.24, 2.3, 18], "900 K": [0.018, 0.18, 1.7, 14]}, "second": {"300 K": [0.0082, 0.082, 0.84, 7.8], "600 K": [0.0074, 0.074, 0.73, 6.3], "900 K": [0.006, 0.06, 0.6, 5.2]}, "third": {"300 K": [0.0051, 0.051, 0.52, 4.8], "600 K": [0.0051, 0.051, 0.5, 4.9], "900 K": [0.0047, 0.047, 0.47, 4.5]}}, "fermi_level_below_the_valence_band_top_eV": {"300 K": [-0.14, -0.08, -0.01, 0.1], "600 K": [-0.32, -0.2, -0.08, 0.08], "900 K": [-0.53, -0.35, -0.17, 0.04]}, "conductivity_mass_in_electron_masses": {"300 K": [2.0, 2.0, 2.0, 2.4], "600 K": [2.3, 2.3, 2.4, 2.9], "900 K": [3.0, 3.0, 3.0, 3.5]}, "seebeck_mass_in_electron_masses": {"300 K": [3.0, 3.0, 2.9, 2.4], "600 K": [2.5, 2.5, 2.5, 2.2], "900 K": [2.3, 2.3, 2.2, 2.0]}, "highest_power_factor_over_relaxation_time_1e10_W_per_m_K2_s": {"300 K": 9.2, "600 K": 16, "900 K": 19}, "doping_at_that_power_factor_per_cm3": {"300 K": 2e+20, "600 K": 5e+20, "900 K": 6e+20}, "seebeck_coefficient_at_that_power_factor_microvolt_per_K": {"300 K": 170, "600 K": 178, "900 K": 188}, "gap_of_these_bands_eV": 3.03}, "ground_state": {"method": "r²SCAN+rVV10", "program": "dft", "energy_above_hull_meV_per_atom": 56, "magnetic_order": "none"}, "notes_on_the_results": {"notes": ["The bands are r²SCAN's, corrected by a fit to HSE06's own levels at 34 k-points. Near the edges the fit misses a point that is left out of it by about 5 meV, on average.", "The bands have a gap of 3.03 eV, against a gap of 2.53 eV in r²SCAN with spin–orbit coupling.", "Within 0.3 eV of their top, the valence bands have maxima at the zone-boundary point k = (0.5, 0, 0) (one valley), at a point near k = (0.27, 0, 0.01) (2 valleys, 0.26 eV lower) and at a point near k = (0, 0.35, 0) (2 valleys, 0.27 eV lower). Here k is in the reciprocal axes of the conventional cell. Near the valence band's top the fit misses one of HSE06's own levels by 31 meV, so a valley there may be only the fit's, and the holes' masses and coefficients may be well off. Valleys with a barrier of under 15 meV between them count as one."]}, "run_times": {"this_property": ["r²SCAN single point (28 atoms, 16 k-points): 12 s on 4 vCPUs (AMD EPYC).", "r²SCAN single point (28 atoms, 60 k-points): 12 s on 16 vCPUs (AMD EPYC).", "r²SCAN single point with band energies, 3 runs (28 atoms, 16 k-points): from 14 s (bands at 34 k-points) to 20 s (bands at 50 k-points) on 16 vCPUs (AMD EPYC), summing to 51 s.", "r²SCAN+SOC single point with band energies, 11 runs (28 atoms, 16 k-points): from 16 s (bands at 4 k-points) to 1.8 min (bands at 65 k-points) on 16 vCPUs (AMD EPYC), summing to 12 min.", "Gaussian-process model of a hybrid's correction to the bands, 3 runs: 4 to 5 s each on 4 vCPUs (AMD EPYC), summing to 13 s.", "HSE06+SOC single point with band energies, 4 runs (28 atoms, 6 k-points, light settings): from 2.1 min (bands at 6 k-points) to 2.3 min (bands at 9 k-points) on 32 vCPUs (AMD EPYC), summing to 8.9 min.", "BoltzTraP2, band interpolation and Boltzmann transport (28 atoms, 25 bands, 410 irreducible k-points): 5 s on 4 vCPUs (AMD EPYC).", "BoltzTraP2, band interpolation and search for valleys (28 atoms, 25 bands, 410 irreducible k-points): 3 s on 4 vCPUs (AMD EPYC).", "Together these used 8.3 vCPU-hours."]}}